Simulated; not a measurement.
{"formula": "SnV3Br8", "space_group": "R-3m", "property": "Bader charges", "method": {"name": "r²SCAN+U+rVV10 (U = 1 eV on V), with Bader's analysis of the density", "program": "our DFT code", "known_error": "In our tests on over 100 crystals, our DFT code's and VASP's mean charges of an element differed by 0.01 e in the median, and by about 0.3 e at most, in perchlorates, where our DFT code's match a calculation with all the electrons."}, "notes": ["A Bader charge is not an oxidation state: in a salt it's usually smaller, and in an alloy it also counts how the atoms share the space.", "Our own script averages the atoms' charges, and gives any maximum of the density on a bond between two like atoms of a non-metal or metalloid to those atoms.", "The values leave out spin–orbit coupling.", "The remaining notes are on the crystal's structure and ground state.", "In our tests on five chlorides and bromides, the gap in r²SCAN with a U was up to 1.5 eV too narrow.", "r²SCAN+U+rVV10 can choose the wrong magnetic order, or give one to a crystal that really has none."], "caution": "The crystal's structure or ground state is in some doubt; see the notes after the results.", "values": {"mean_charges_e": {"Sn": 1.18, "V": 1.35, "Br": -0.65}, "mean_basin_volumes_Å3": {"Sn": 21.8, "V": 12.7, "Br": 34.3}}, "structure": {"cell": {"a": 7.895, "c": 18.718}, "sites": [["Sn", "3a", 0, 0, 0], ["V", "9e", 0.5, 0, 0], ["Br", "6c", 0, 0, 0.2559], ["Br", "18h", 0.1522, 0.8478, 0.5847]], "relaxed_in": "r²SCAN+U+rVV10 (U = 1 eV on V)", "starting_structure": "a calculated one from the Alexandria database"}, "ground_state": {"method": "r²SCAN+U+rVV10", "program": "our DFT code", "energy_above_hull_meV_per_atom": 47, "magnetic_order": "antiferromagnetic", "kind_of_order_is_decided_in_this_method": false}, "notes_on_the_results": {"notes": ["The remaining notes are on the crystal's structure and ground state.", "The crystal's relaxation began in space group C2/m with 12 atoms in the primitive cell, and ended within 0.03 Å of the higher symmetry of space group R-3m.", "The magnetic order is undecided, since the lowest states are too close to rank with confidence.", "The gap depends on the order: in r²SCAN+U+rVV10 and on the same k-points, another state, with a net moment of 9.0 μB per formula unit, has a gap that is 0.37 eV narrower."]}, "run_times": {"this_property": ["Our DFT code, r²SCAN+U+rVV10 single point with Bader charges (24 atoms, 64 k-points, spin-polarised): 63 s on 16 vCPUs (Intel Xeon)."]}}